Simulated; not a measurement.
{"formula": "Rb3Ba2PaS6", "space_group": "C2/m", "property": "orbital make-up of the electronic states", "method": {"name": "r²SCAN+rVV10, with Löwdin's projections of the states", "program": "our DFT code", "known_error": "In our tests on 61 crystals, our DFT code and VASP agreed within 0.05 eV on a centre and 1 point on a share nine times in ten, but another choice of orbitals often changes a share by 10 to 60% of itself, and typically moves a centre by 0.1 eV, or by 0.3 for an early metal's d and 0.7 for a metal's p."}, "notes": ["Our DFT code projects the states on free atoms' orbitals, made orthogonal by Löwdin's method, and our own script averages over energy, so counts and shares are approximate.", "A shell's centre is the mean energy of the middle 80% of its filled states, over all its element's atoms, and its marks are the means around their 10% and 90% points. Its count includes its share of the bonds, so a formally empty shell has one too.", "Energies are from the valence-band top, and states are counted down to −12 eV, or −17 for Rb 4p, Ba 5p, Pa 6d and S 3p. A shell may have gaps between its marks, so its centre is a mean and needn't be a level. Weight in a distant band can pull a mark far out, and the centre too.", "In reality the 5f states of Pa are much changed by spin–orbit coupling and by correlation, which are left out, so their figures are only a rough guide.", "The shares of the highest filled and the lowest empty state are means over any states that are degenerate with them. Those within 0.3 eV can differ, since a flatter band nearby can outweigh that state.", "The rest of the states lies in shells that aren't named, such as most elements' outer s, or in no orbital, as between the atoms. Most metals' empty p shells aren't projected on, so their neighbours' counts and shares take in part of that weight.", "The empty d shell of Ba is projected on for the shares, and not for the counts.", "The d shells of Ba and Pa are wide enough to take in part of the neighbours' states, so their weight in the filled states can be too high.", "These states are calculated without spin–orbit coupling, which would split Ba 5p and Rb 4p.", "The remaining notes are on the crystal's structure and ground state.", "Few compounds of Pa have been made, so a missing competing phase is likelier than usual.", "The gap in r²SCAN+rVV10 is typically 20 to 30% too narrow, by our tests.", "With spin–orbit coupling a gap in r²SCAN+rVV10 is usually too narrow, so it needn't be nearer the real one than the gap without."], "values": {"filled_shells": {"Rb 4p": {"electrons_per_atom": 6.0, "centre_eV": -10.01, "lower_mark_eV": -10.5, "upper_mark_eV": -9.7}, "Ba 5p": {"electrons_per_atom": 6.0, "centre_eV": -11.53, "lower_mark_eV": -12.1, "upper_mark_eV": -10.2}, "Pa 6d": {"electrons_per_atom": 2.8, "centre_eV": null, "lower_mark_eV": null, "upper_mark_eV": -1.4}, "Pa 5f": {"electrons_per_atom": 1.6, "centre_eV": -0.65, "lower_mark_eV": -2.1, "upper_mark_eV": -0.4}, "S 3p": {"electrons_per_atom": 5.0, "centre_eV": -1.0, "lower_mark_eV": -2.0, "upper_mark_eV": -0.3}}, "shares_within_0.3_eV_of_the_valence_band_top_percent": {"S 3p": 92, "Ba 5d": 3, "Pa 5f": 1, "the rest": 4}, "shares_within_0.3_eV_of_the_conduction_band_bottom_percent": {"Pa 5f": 92, "Ba 5d": 3, "S 3p": 2, "the rest": 2}, "shares_of_the_highest_filled_state_percent": {"S 3p": 96, "the rest": 3}, "shares_of_the_lowest_empty_state_percent": {"Pa 5f": 94, "Ba 5d": 4, "the rest": 1}}, "structure": {"cell": {"a": 7.67, "b": 13.24, "c": 7.943, "beta": 108.9}, "sites": [["Rb", "2a", 0, 0, 0], ["Rb", "4g", 0, 0.3277, 0], ["Ba", "4h", 0, 0.166, 0.5], ["Pa", "2d", 0, 0.5, 0.5], ["S", "4i", 0.2816, 0, 0.7033], ["S", "8j", 0.2123, 0.3554, 0.703]], "relaxed_in": "r²SCAN+rVV10", "starting_structure": "a calculated one from the Alexandria database"}, "ground_state": {"method": "r²SCAN+rVV10", "program": "our DFT code", "energy_above_hull_meV_per_atom": 0, "magnetic_order": "none"}, "notes_on_the_results": {"notes": ["Part of Pa 6d lies far down, among the s bands, which pull its lower mark down to −11.2 eV, and can pull its centre too, which comes out at −3.38 eV, so neither is given as a value.", "The highest energy at which Rb 4p holds most of the states is −9.37 eV, and the next band begins 7.05 eV above that. The highest energy at which Ba 5p holds most of the states is −11.37 eV, with no empty range between that and the next filled states."]}, "run_times": {"this_property": ["Our DFT code, r²SCAN+rVV10 single point with density of states, 2 runs (12 atoms, 4×4×4 k-mesh, 648-point k-mesh for the density of states): 30 to 59 s each on 16 vCPUs.", "Of these, the runs added for the analysis of the shells (methods run: r²SCAN+rVV10) used 8.0 vCPU-minutes.", "Of these, the runs added for the analysis of the band edges (methods run: r²SCAN+rVV10) used 16 vCPU-minutes.", "A calculation may also rest on runs that weren't added for it."]}}